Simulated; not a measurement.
{"formula": "Zr6PtO", "space_group": "P-1", "property": "relaxed structure and formation energy", "method": {"name": "r²SCAN", "program": "dft", "known_error": "On alloys and other crystals with few anions or none in our tests, it missed measured formation enthalpies by 0.05 eV per atom and volumes by 1.5% on average. Its competing phases and elements may have used any of our builds. Put on one zero, their energies agreed within 0.13 meV per atom in nine of ten, but about one magnetic run in fifty ended in another state."}, "notes": ["A learned potential took the relaxation's first steps, and DFT finished it. No distortion of lower symmetry was looked for, except any that an order of spins or orbitals brings, so the crystal may be unstable against one.", "The values with spin–orbit coupling rest on a further run, with no atom moved. All the others leave it out.", "The hull is built from a list of measured and predicted phases of these elements, in the same method. Most of those were relaxed by a learned potential and then loosely by DFT, which in a few left the potential's cell as it was.", "In our tests the cohesive energies of 22 transition metals missed by 0.4 eV per atom on average, and a compound carries its elements' errors in proportion.", "The states at the Fermi level are averaged over about 0.1 eV.", "A label such as Zr1 counts that element's sites, in the structure's order.", "The formation energy is relative to ω-Zr (lower in r²SCAN than its usual form), fcc Pt and O₂ molecules.", "Our list of phases has no other structure of this formula, so none was compared."], "values": {"formation_energy_eV_per_atom": -0.968, "energy_above_hull_meV_per_atom": 107, "cohesive_energy_eV_per_atom": 6.3, "band_gap_eV": 0.0, "states_at_fermi_level_per_eV_per_atom": 0.9, "unenhanced_sommerfeld_coefficient_mJ_per_K2_per_mol_of_atoms": 2.13, "density_g_per_cm3": 8.13, "volume_Å3_per_atom": 19.37, "magnetic_order": "none", "formation_energy_with_spin_orbit_eV_per_atom": -0.967, "band_gap_with_spin_orbit_eV": 0.0, "states_at_fermi_level_with_spin_orbit_per_eV_per_atom": 0.9, "dimensions_of_bonding": 3, "is_polar": false, "nearest_neighbours_Å": {"Zr–O": 2.19, "Zr–Pt": 2.71}, "neighbours": {"Zr1": "1 O at 2.19 Å, 1 Pt at 2.71 Å and 10 Zr at 2.84 to 3.49 Å", "Zr2": "1 O at 2.27 Å, 11 Zr at 2.86 to 3.52 Å and 1 Pt at 2.86 Å", "Zr3": "1 O at 2.37 Å, 2 Pt at 3.07 and 3.08 Å and 12 Zr at 3.11 to 3.52 Å", "Pt": "8 Zr at 2.71 to 3.08 Å [cube]", "O": "6 Zr (2 at 2.19, 2 at 2.27 and 2 at 2.37 Å) [OZr₆ octahedron]"}, "lowest_mixture_of_other_formulas": [{"formula": "Zr3O", "space_group": "R-3c", "share_of_atoms": 0.5, "formation_energy_eV_per_atom": -1.52, "structure_is_from": "the Materials Project"}, {"formula": "Zr3Pt", "space_group": "I-42m", "share_of_atoms": 0.5, "formation_energy_eV_per_atom": -0.63, "structure_is_from": "our own calculations"}], "energy_above_that_mixture_meV_per_atom": 107}, "structure": {"cell": {"a": 5.097, "b": 5.7, "c": 5.877, "alpha": 98.42, "beta": 113.19, "gamma": 89.99}, "sites": [["Zr", "2i", 0.0968, 0.6238, 0.2495], ["Zr", "2i", 0.2735, 0.17, 0.5275], ["Zr", "2i", 0.4299, 0.7121, 0.8481], ["Pt", "1a", 0, 0, 0], ["O", "1h", 0.5, 0.5, 0.5]], "relaxed_in": "r²SCAN", "before_relaxation": {"source": "a calculated one from the Alexandria database", "space_group": "P-1", "cell": {"a": 5.133, "b": 5.701, "c": 5.893, "alpha": 98.43, "beta": 112.8, "gamma": 90.64}, "sites": [["Zr", "2i", 0.0985, 0.6209, 0.2509], ["Zr", "2i", 0.2755, 0.1664, 0.5325], ["Zr", "2i", 0.4321, 0.7142, 0.8508], ["Pt", "1a", 0, 0, 0], ["O", "1h", 0.5, 0.5, 0.5]]}}, "notes_on_the_results": {"notes": ["No lower state came from starting with parallel or opposed spins. The first, coarse run had moments, which died in the relaxation."]}, "run_times": {"relaxation_and_ground_state": ["The learned potential PET-MAD, first guess at the structure, which DFT may not use (8 atoms): 11 s on 4 vCPUs (AMD EPYC).", "r²SCAN single point, 3 runs (8 atoms): from 23 s (210 k-points, light settings) to 30 s (64 k-points, spin-polarised) on 4 vCPUs (Intel Xeon), summing to 78 s.", "r²SCAN single point, 10 runs: from 9 s to 43 s (both of those: 8 atoms, 210 k-points, spin-polarised, light settings) on 16 vCPUs, summing to 3.8 min.", "r²SCAN relaxation, 2 runs (8 atoms, 288 k-points, spin-polarised, 7 steps): 30 to 61 s each on 16 vCPUs.", "r²SCAN single point with band energies (8 atoms, 336 k-points, bands at 775 k-points): 28 s on 16 vCPUs (Intel Xeon).", "r²SCAN single point with density of states (8 atoms, 150 k-points, 1,200-point k-mesh for the density of states): 14 s on 16 vCPUs (Intel Xeon).", "r²SCAN+SOC single point with density of states (8 atoms, 150 k-points, 1,200-point k-mesh for the density of states): 49 s on 16 vCPUs (AMD EPYC).", "Together these used 1.9 vCPU-hours."]}}